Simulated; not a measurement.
{"formula": "CdP4", "space_group": "P2_1/c", "property": "relaxed structure and ground state", "method": {"name": "OFR2", "program": "VASP 6.6.1", "in_general": "The crystal is relaxed with density functional theory in VASP, a plane-wave PAW code, using OFR2, a meta-GGA functional that takes the density's Laplacian in place of the orbitals' kinetic energy, with spin. DFT starts from a learned potential's guess (PET-MAD or PET-OMat) where that lies near the starting structure, and from the starting structure too where the guess goes far. A few collinear magnetic orders are tried wherever a moment survives, and the relaxation keeps the starting symmetry unless such an order lowers it. All this is at 0 K, for perfectly ordered crystals, without zero-point energy, spin–orbit coupling, a Hubbard U or long-range dispersion forces. VASP gives the energies, forces and stresses, and our own optimiser moves the atoms and the cell, with the stress corrected for the finite cutoff. In our tests 14 of 17 magnets with up to four atoms gave a result, for 4 to 38 core-hours each, and most larger ones hadn't after three hours on 16 CPUs. Its stress missed its energy's slope by enough to move the volumes of elemental H, Mn and Fe by 4 to 5%, and its forces on Zr were noisy by up to 0.08 eV/Å. Two elements that it doesn't take here converged in it to energies that seem too low by over 0.1 eV per atom, and a compound could do the same.", "caveats": ["In our tests this functional took one or more elements, which it isn't run on, to energies that seem too low by over 0.1 eV per atom. A compound could do the same."]}, "values": {"volume_Å3_per_atom": 20.33, "density_g_per_cm3": 3.86, "formation_energy_eV_per_atom": -0.113, "band_gap_eV": 0.36, "least_direct_gap_eV": 0.53, "magnetic_order": "none"}, "structure": {"cell": {"a": 5.249, "b": 5.146, "c": 7.626, "beta": 99.18}, "sites": [["Cd", "2a", 0, 0, 0], ["P", "4e", 0.2592, 0.21, 0.7528], ["P", "4e", 0.3966, 0.6057, 0.099]], "relaxed_in": "OFR2", "starting_structure": "a measured one from the Crystallography Open Database", "before_relaxation": {"space_group": "P2_1/c", "cell": {"a": 5.27, "b": 5.19, "c": 7.66, "beta": 99.47}, "sites": [["Cd", "2a", 0, 0, 0], ["P", "4e", 0.259, 0.205, 0.75], ["P", "4e", 0.398, 0.603, 0.097]]}}, "measured": ["Measured at an unlisted temperature: a = 5.270 Å, b = 5.190 Å, c = 7.660 Å and β = 99.47° (Krebs et al., Zeitschrift für anorganische und allgemeine Chemie 285, 15, 1956; COD 1537549). The relaxed volume is 1.6% smaller. In the measured cell, the relaxed fractional coordinates put every atom within 0.04 Å of its measured place."], "notes_on_the_results": {"notes": ["Relaxed CdP₄: space group P2_1/c, 10 atoms in the primitive cell, 20.33 Å³ per atom, 3.86 g/cm³", "Neighbours: Cd has 6 P (2 at 2.64, 2 at 2.72 and 2 at 2.92 Å) [CdP₆ octahedron, uneven bonds, angles 87 to 93°]. P1 has 2 P at 2.19 Å (106° apart) and 2 Cd at 2.64 and 2.72 Å. P2 has 3 P (2 at 2.19 and 1 at 2.27 Å) and 1 Cd at 2.92 Å.", "Formation energy: −0.113 eV per atom, from hcp Cd (space group P6_3/mmc) and black P (space group Cmce; measured enthalpies usually start from red P or else from white P, which lies higher).", "Magnetism: no moments survive from a start with parallel spins.", "Band gap (OFR2): 0.36 eV, indirect, from Γ to a point near k = (0.11, 0, −0.2). At their nearest, the two edges' k-points lie 0.20 Å⁻¹ apart. The least direct gap is 0.53 eV, at a point near k = (0.04, 0, 0). Here k is in the reciprocal axes of the conventional cell."]}, "run_times": {"this_calculation": ["VASP, OFR2 single point, 2 runs (10 atoms): 1.7 min (24 k-points, spin-polarised, light settings) and 2.3 min (96 k-points) on 4 vCPUs (AMD EPYC).", "VASP, OFR2 single point (10 atoms, 128 k-points): 78 s on 16 vCPUs (AMD EPYC).", "The learned potential PET-OMat, finite-difference Hessian to precondition DFT's relaxation (10 atoms): 12 s on 4 vCPUs (AMD EPYC).", "VASP, OFR2 relaxation (10 atoms, 48 k-points, 5 steps): 2.7 min on 16 vCPUs (AMD EPYC).", "VASP, OFR2 single point with band energies (10 atoms, 96 k-points, bands at 226 k-points): 5.5 min on 16 vCPUs (AMD EPYC).", "Together these used 2.8 vCPU-hours."]}}